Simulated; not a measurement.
{"formula": "BaRhInGe", "space_group": "P4/nmm", "property": "electric field gradients and quadrupole couplings", "method": {"name": "r²SCAN", "program": "dft", "known_error": "In our tests on 74 crystals, 83 quadrupole couplings of various elements lay typically 10% from the measured ones, and within 25% four times in five, though small ones can be far off."}, "notes": ["Spin–orbit coupling is left out, which can move the gradients at and beside In. In our tests it moved some heavy elements' by next to nothing, and Bi's in Bi₂Se₃ by over half."], "caution": "Some of these results are doubtful; see the notes after them.", "structure": {"origin_choice": 2, "cell": {"a": 4.203, "c": 12.403}, "sites": [["Ba", "2c", 0.25, 0.25, 0.2364], ["Rh", "2a", 0.75, 0.25, 0], ["In", "2b", 0.75, 0.25, 0.5], ["Ge", "2c", 0.25, 0.25, 0.8986]], "relaxed_in": "r²SCAN", "starting_structure": "a calculated one from the Alexandria database"}, "values": {"sites": null}, "ground_state": {"method": "r²SCAN", "program": "dft", "energy_above_hull_meV_per_atom": 108, "magnetic_order": "none"}, "notes_on_the_results": {"notes": ["The gradients are for atoms at rest. Vzz is the tensor's principal value of largest size, in 10²¹ V/m², and η its asymmetry. C_Q is the size of eQVzz/h, for ¹¹⁵In, which has spin 9/2 and Q = +772 mb (Stone, IAEA, INDC(NDS)-0833, 2021). None is given as a value, since a gradient at In didn't settle.", "The gradient at In didn't settle, since its Vzz of about +0.88 changes by 0.23 on a coarser mesh of k-points.", "Vzz at other sites: Ba −12.8, Rh +1.36, Ge −1.81.", "At another element's site that isn't called unsure, a coarser mesh of k-points may change the gradient by up to a quarter, or by 0.04 × 10²¹ V/m² where it is small."]}, "run_times": {"this_property": ["r²SCAN single point with electric field gradients (8 atoms, 1,800 k-points): 8 s on 16 vCPUs (AMD EPYC).", "r²SCAN single point with electric field gradients (8 atoms, 864 k-points): 54 s on 4 vCPUs (Intel Xeon).", "Together these used 5.7 vCPU-minutes."]}}